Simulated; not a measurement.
{"formula": "Y6InAl", "space_group": "P4/mmm", "property": "relaxed structure and formation energy", "method": {"name": "r²SCAN", "program": "dft", "known_error": "On alloys and other crystals with few anions or none in our tests, it missed measured formation enthalpies by 0.05 eV per atom and volumes by 1.5% on average. Its competing phases and elements may have used any of our builds. Put on one zero, their energies agreed within 0.13 meV per atom in nine of ten, but about one magnetic run in fifty ended in another state."}, "notes": ["A learned potential took the relaxation's first steps, and DFT finished it. No distortion of lower symmetry was looked for, except any that an order of spins or orbitals brings, so the crystal may be unstable against one.", "The hull is built from a list of measured and predicted phases of these elements, in the same method. Most of those were relaxed by a learned potential and then loosely by DFT, which in a few left the potential's cell as it was.", "In our tests the cohesive energies of 22 transition metals missed by 0.4 eV per atom on average, and a compound carries its elements' errors in proportion.", "The states at the Fermi level are averaged over about 0.1 eV.", "A label such as Y1 counts that element's sites, in the structure's order.", "The formation energy is relative to hcp Y (ferromagnetic in r²SCAN, unlike the real metal; the moments lower that metal by about 40 meV per Y atom), tetragonal In and fcc Al.", "Our list of phases has no other structure of this formula, so none was compared.", "r²SCAN can give a metal moments that are too large, or that the real one lacks, and can choose the wrong order."], "values": {"formation_energy_eV_per_atom": -0.264, "energy_above_hull_meV_per_atom": 54, "cohesive_energy_eV_per_atom": 4.1, "band_gap_eV": 0.0, "states_at_fermi_level_per_eV_per_atom": 0.72, "unenhanced_sommerfeld_coefficient_mJ_per_K2_per_mol_of_atoms": 1.69, "density_g_per_cm3": 4.96, "volume_Å3_per_atom": 28.28, "magnetic_order": "ferromagnetic", "kind_of_order_is_decided_in_this_method": true, "net_moment_μB_per_formula_unit": 3.23, "dimensions_of_bonding": 3, "is_polar": false, "nearest_neighbours_Å": {"Y–Al": 3.39, "Y–Y": 3.39, "Y–In": 3.42}, "neighbours": {"Y1": "4 In at 3.42 Å and 8 Y at 3.45 Å [cuboctahedron]", "Y2": "8 Y at 3.39 Å and 4 Al at 3.42 Å [cuboctahedron]", "Y3": "8 Y (2 at 3.39, 4 at 3.42 and 2 at 3.45 Å), 2 Al at 3.39 Å and 2 In at 3.45 Å [cuboctahedron]", "In": "12 Y (4 at 3.42 and 8 at 3.45 Å) [cuboctahedron]", "Al": "12 Y (8 at 3.39 and 4 at 3.42 Å) [cuboctahedron]"}, "lowest_mixture_of_other_formulas": [{"formula": "Y5InAl2", "space_group": "I4/mcm", "share_of_atoms": 0.5, "formation_energy_eV_per_atom": -0.451, "structure_is_from": "Alexandria"}, {"formula": "Y", "share_of_atoms": 0.312}, {"formula": "Y2In", "space_group": "P6_3/mmc", "share_of_atoms": 0.188, "formation_energy_eV_per_atom": -0.495, "structure_is_from": "the Materials Project"}], "energy_above_that_mixture_meV_per_atom": 54}, "structure": {"cell": {"a": 4.837, "c": 9.67}, "sites": [["Y", "1a", 0, 0, 0], ["Y", "1b", 0, 0, 0.5], ["Y", "4i", 0, 0.5, 0.2547], ["In", "1c", 0.5, 0.5, 0], ["Al", "1d", 0.5, 0.5, 0.5]], "relaxed_in": "r²SCAN", "before_relaxation": {"source": "a calculated one from the Alexandria database", "space_group": "P4/mmm", "cell": {"a": 4.822, "c": 9.642}, "sites": [["Y", "1a", 0, 0, 0], ["Y", "1b", 0, 0, 0.5], ["Y", "4i", 0, 0.5, 0.2566], ["In", "1c", 0.5, 0.5, 0], ["Al", "1d", 0.5, 0.5, 0.5]]}}, "notes_on_the_results": {"notes": ["The relaxed crystal is itself among the listed phases, one from Alexandria."]}, "run_times": {"relaxation_and_ground_state": ["The learned potential PET-MAD, first guess at the structure, which DFT may not use (8 atoms): 13 s on 4 vCPUs (AMD EPYC).", "r²SCAN single point, 11 runs (8 atoms): from 7 s (192 k-points, light settings) to 31 s (384 k-points, spin-polarised) on 4 vCPUs (AMD EPYC), summing to 3.5 min.", "r²SCAN single point, 6 runs (16 atoms, spin-polarised, light settings): from 21 s (96 k-points) to 72 s (100 k-points) on 16 vCPUs (AMD EPYC), summing to 4.0 min.", "r²SCAN relaxation, 2 runs (8 atoms, 192 k-points, spin-polarised, 4 steps): 12 to 14 s each on 16 vCPUs (AMD EPYC).", "r²SCAN single point with band energies (8 atoms, 384 k-points, bands at 121 k-points, spin-polarised): 14 s on 16 vCPUs (AMD EPYC).", "Together these used 90 vCPU-minutes."]}}